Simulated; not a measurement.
{"formula": "Li2Mn3SbO8", "space_group": "C2/m", "property": "band gap", "method": {"name": "HSE06, without phonons or spin–orbit coupling, but for the values that name the coupling", "program": "dft", "known_error": "In our tests on 44 magnetic insulators of 3d metals, HSE06 missed the measured gap, mostly an edge of absorption, by 0.7 eV on average, and was usually too wide."}, "notes": ["The least direct gap is taken within one spin.", "That is with the moments along c, and is only an estimate, since a magnet's band edges may be other states in the two methods.", "Coordinates of k are in the reciprocal axes of the conventional cell.", "The remaining notes are on the crystal's structure and ground state.", "r²SCAN+U can choose the wrong magnetic order, or give one to a crystal that really has none."], "caution": "The crystal's structure or ground state is in some doubt; see the notes after the results.", "structure": {"cell": {"a": 10.024, "b": 6.079, "c": 6.173, "beta": 125.25}, "sites": [["Li", "4i", 0.3729, 0, 0.6054], ["Mn", "2a", 0, 0, 0], ["Mn", "4e", 0.25, 0.25, 0], ["Sb", "2c", 0, 0, 0.5], ["O", "4i", 0.2316, 0, 0.1852], ["O", "4i", 0.237, 0, 0.73], ["O", "8j", 0.0135, 0.2264, 0.7528]], "relaxed_in": "r²SCAN+U (U = 1.7 eV on Mn)", "starting_structure": "a calculated one from the Materials Project"}, "values": {"band_gap_eV": 2.09, "gap_type": "between opposite spins", "valence_top_at": "zone-boundary point k = (1, 0, −0.5)", "conduction_bottom_at": "zone-boundary point k = (1, 0, 0)", "least_direct_gap_eV": 2.36, "least_direct_gap_at": "zone-boundary point k = (1, 0, 0)", "band_gap_with_spin_orbit_eV": 2.09, "sizes_of_the_largest_moments_within_atomic_spheres_μB": {"Mn": 3.37, "O": 0.11}}, "ground_state": {"method": "r²SCAN+U", "program": "dft", "energy_above_hull_meV_per_atom": 29, "band_gap_eV": 0.64, "band_gap_with_spin_orbit_eV": 0.64, "magnetic_order": "ferrimagnetic"}, "notes_on_the_results": {"notes": ["The valence top is in the majority spin, and the conduction bottom in the other.", "Spin–orbit coupling doesn't change the gap in r²SCAN+U on this structure, and so is taken not to change HSE06's.", "The remaining notes are on the crystal's structure and ground state.", "The crystal lies 29 meV per atom above another structure of this formula, one from the Materials Project in space group P31c.", "In rougher runs, whose k-points may differ, another magnetic order lies only 2.3 meV per Mn above the one that is given, and has a gap in r²SCAN+U that is about 0.4 eV wider."]}, "run_times": {"this_property": ["HSE06 single point with band energies (14 atoms, 48 k-points, bands at 4 k-points, spin-polarised): 44 s on 16 vCPUs (Intel Xeon)."]}}